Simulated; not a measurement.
{"reaction": "ZnCl2(C2H4) → ZnCl2 + C2H4", "what": "Loss of C2H4 from dichloro(ethylene)zinc as a neutral molecule, in the gas", "ligands": {"C2H4": "ethylene"}, "about": "Each species is calculated as one uncharged molecule in vacuum, in its lowest form found, whatever its form in a real solid, liquid or vapour. Molecules are chosen to fill series, and some have never been made.", "series": ["Loss of C2H4 from MCl2(C2H4) as a neutral molecule, in the gas", "Loss of L from ZnCl2L as a neutral molecule, in the gas", "Loss of C2H4 from Zn(C2H4)Z2 as a neutral molecule, in the gas"], "method": {"program": "The DFT code, in Gaussian basis sets, with all electrons and scalar relativity (X2C).", "structures": "Shapes, conformers and spins were searched with the learned potential OrbMol-v2. The lowest few of each spin were then relaxed in PBE0-D3(BJ), which also gave the harmonic vibrations. That used x2c-TZVPPall on C and H, and the energies' basis on other atoms.", "energies": "Single points on those structures, each with a search for lower electronic states, in x2c-TZVPPall (quadruple zeta from K on) with added diffuse functions, and with no counterpoise correction. Open shells are unrestricted, and so is a singlet where that lowers it. Each species has the spin that is lowest in ωB97M-V, which is the main method. ωB97M(2) is a double hybrid.", "CCSD(T)": "On restricted Hartree–Fock orbitals, in x2c-TZVPPall, plus MP2's change on going to x2c-QZVPPall with added diffuse functions. Hf to Hg instead have cc-pwCVTZ-PP and cc-pwCVQZ-PP, with core potentials. The valence is correlated, with any shells just under it, and the rest is frozen. It isn't extrapolated to a complete basis.", "thermal_terms": "An ideal gas at 1 bar, of rigid rotors with PBE0-D3(BJ)'s unscaled harmonic vibrations. The entropy of modes under about 100 cm⁻¹ is damped by Grimme's formula. Only one conformer counts, so entropies and free energies of floppy molecules are rough. All the methods share these terms, and the spin–orbit shift.", "charges_and_bond_orders": "Intrinsic charges and spin populations come from the DFT code's own form of intrinsic atomic orbitals, and bond orders are Wiberg–Mayer indices in similar orbitals.", "spin_orbit_coupling": "Only degenerate radicals' first-order lowering is counted, from their PBE0 orbitals, or for a free atom from the DFT code's built-in PBE atom."}, "check_against_measurements": "This reaction counts as unchecked, as the check had too few cases like it. On 25 measured binding enthalpies of neutral ligands (mostly CO on transition metals, and amines and ethers on group 13), ωB97M-V is off by a mean of 13 kJ/mol (12%), and misses the marks that were set beforehand.", "check_of_the_search": "Of 139 random reactions that were searched again, with 2.5 times the effort and other random starts, 0 of 263 species and 2 of 32 saddles came out over 4 kJ/mol lower. The largest fall in a barrier was 41 kJ/mol (13%). The reaction enthalpies moved by a mean of 0.1 kJ/mol (0.04%). That leaves out 1 whose repeat hadn't ended.", "products_less_reactants": {"enthalpy_at_298_K_kJ_per_mol": {"ωB97M-V": 30.2, "PBE0-D3(BJ)": 32.2, "r²SCAN-D4": 34.0, "ωB97M(2)": 30.5, "CCSD(T)": 35.3}, "agreement": "The 5 values agree on its sign. They span 5 kJ/mol, or 17% of ωB97M-V's.", "its_parts_kJ_per_mol": {"ωB97M-V electronic energy": 34.8, "spin–orbit shift": 0.0, "PBE0-D3(BJ) zero-point energy": -4.2, "heating to 298 K": -0.3}, "PBE0-D3(BJ)_entropy_at_298_K_J_per_mol_K": 112, "ωB97M-V_Gibbs_energy_at_1_bar_kJ_per_mol": {"298 K": -3, "500 K": -27, "700 K": -51}, "D3(BJ)_dispersion's_part_of_PBE0's_value_kJ_per_mol": 10.9}, "the_broken_bond_in_PBE0-D3(BJ)": {"ligand": "C2H4", "binds": "not bonded to the centre", "distances_Å": {"Zn–C": [2.581, 2.585]}, "sum_of_those_bonds'_orders": 0.13, "ligand's_intrinsic_charge_e": 0.03, "ligand's_Bader_charge_e": 0.11, "electronic_energy_to_part_the_unrelaxed_fragments_kJ_per_mol": 52, "their_relaxation_afterwards_kJ_per_mol": {"the rest": -15, "the ligand": -1}}, "ceilings_on_the_rate": {"method": "A rough ceiling, as no path was searched: the equilibrium constant, times the rate at which the two products would rejoin if every collision of hard spheres 5 Å across did so, and at most kT/h. A barrier to rejoining, a change of spin or the need to line up makes the real rate lower, perhaps by powers of ten. It's the forward rate alone, in the high-pressure limit, so a small molecule at a reactor's pressure can be far slower, and a surface far faster. The rates aren't checked against measurements, and an error of 10 kJ/mol changes one 8-fold at 300 °C. The methods share their entropies, whose error can be tenfold too, and isn't in the spread.", "200 °C": {"log10_of_the_rate_per_s": {"ωB97M-V": 12.6, "PBE0-D3(BJ)": 12.3, "r²SCAN-D4": 12.1, "ωB97M(2)": 12.5, "CCSD(T)": 12.0}, "spread_across_methods_in_powers_of_ten": 0.6, "in_ωB97M-V": {"set_by": "the products' parting", "ΔH_kJ_per_mol": 28, "log10_of_the_prefactor_of_exp(−ΔH/RT)_per_s": 15.7}}, "300 °C": {"log10_of_the_rate_per_s": {"ωB97M-V": 13.1, "PBE0-D3(BJ)": 13.0, "r²SCAN-D4": 12.8, "ωB97M(2)": 13.1, "CCSD(T)": 12.7}, "spread_across_methods_in_powers_of_ten": 0.4, "at the cap that kT/h sets": ["ωB97M-V", "ωB97M(2)"]}, "400 °C": {"log10_of_the_rate_per_s": {"ωB97M-V": 13.1, "PBE0-D3(BJ)": 13.1, "r²SCAN-D4": 13.1, "ωB97M(2)": 13.1, "CCSD(T)": 13.1}, "spread_across_methods_in_powers_of_ten": 0.0, "at the cap that kT/h sets": ["ωB97M-V", "PBE0-D3(BJ)", "r²SCAN-D4", "ωB97M(2)"]}}, "species": [{"species": "ZnCl2(C2H4)", "name": "dichloro(ethylene)zinc", "formula": "C2H4Cl2Zn", "spin": "singlet", "starts_relaxed": {"by the learned potential": 40, "by DFT, until clearly higher": 2}, "in_PBE0-D3(BJ)": {"bonds_to_the_centre": [{"ligand": "Cl", "count": 2, "distances_Å": {"Zn–Cl": 2.105}, "bond_order": 0.47, "relaxed_force_constant_N_per_m": 224, "ligand's_intrinsic_charge_e": -0.7}, {"ligand": "C2H4", "count": 1, "binds": "not bonded to the centre", "distances_Å": {"Zn–C": [2.581, 2.585]}, "sum_of_those_bonds'_orders": 0.13, "ligand's_intrinsic_charge_e": 0.03}], "angles_degrees": {"Cl–Zn–Cl": [156]}, "centre's_charge_e": {"intrinsic": 1.36, "Bader": 1.1}, "dipole_moment_D": 3.64, "highest_filled_level_eV": -8.52, "orbital_gap_eV": 6.56, "zero_point_energy_kJ_per_mol": 145.0, "entropy_at_298_K_J_per_mol_K": 381, "strongest_harmonic_infrared_bands_[cm⁻¹,km/mol]": [[101, 40], [345, 9], [473, 76], [1034, 142], [1466, 16]], "atoms_Å": "Zn 0.000 0.000 0.000; Cl 0.848 -1.659 0.980; Cl -0.032 1.679 -1.268; C -2.178 0.334 1.345; C -2.526 -0.447 0.321; H -1.846 -0.088 2.287; H -2.241 1.415 1.275; H -2.486 -1.528 0.400; H -2.884 -0.025 -0.612"}}, {"species": "ZnCl2", "name": "zinc dichloride", "formula": "Cl2Zn", "spin": "singlet", "starts_relaxed": {"by the learned potential": 8, "by DFT, until clearly higher": 3}, "in_PBE0-D3(BJ)": {"bonds_to_the_centre": [{"ligand": "Cl", "count": 2, "distances_Å": {"Zn–Cl": 2.066}, "bond_order": 0.51, "relaxed_force_constant_N_per_m": 273, "ligand's_intrinsic_charge_e": -0.67}], "angles_degrees": {"Cl–Zn–Cl": [180]}, "centre's_charge_e": {"intrinsic": 1.34, "Bader": 1.11}, "dipole_moment_D": 0.0, "highest_filled_level_eV": -9.17, "orbital_gap_eV": 7.49, "zero_point_energy_kJ_per_mol": 6.6, "entropy_at_298_K_J_per_mol_K": 274, "strongest_harmonic_infrared_bands_[cm⁻¹,km/mol]": [[109, 24], [519, 76]], "atoms_Å": "Zn 0.000 0.000 0.000; Cl 1.932 -0.176 0.710; Cl -1.933 0.175 -0.709"}}, {"species": "C2H4", "name": "ethylene", "formula": "C2H4", "smiles": "C=C", "spin": "singlet"}], "notes_on_the_results": {"remarks": ["In the lowest form found, C2H4 is only loosely held, over 1.3 times the sum of the covalent radii from the centre."]}, "run_times": ["search over shapes, conformers and spins, with the learned potential OrbMol-v2, 3 runs (3 to 9 atoms): 10 to 61 s each on 4 vCPUs (AMD EPYC, Intel Xeon).", "PBE0-D3(BJ) relaxations and vibrations, in the DFT code, 3 runs (3 to 9 atoms): 10 to 142 s each on 4 vCPUs (AMD EPYC).", "single points in four functionals, with PBE0's charges and bond orders, in the DFT code, 3 runs (3 to 9 atoms): 15 to 91 s each on 4 vCPUs (AMD EPYC).", "CCSD(T) in a triple-zeta basis, and MP2 in a quadruple-zeta one, in the DFT code (9 atoms): 60 s on 16 vCPUs (AMD EPYC).", "CCSD(T) in a triple-zeta basis, and MP2 in a quadruple-zeta one, in the DFT code, 2 runs (3 to 6 atoms): 5 to 9 s each on 4 vCPUs (AMD EPYC).", "PBE0-D3(BJ) single points of the two unrelaxed fragments, in the DFT code (3 atoms): 7 s on 4 vCPUs (AMD EPYC)."]}